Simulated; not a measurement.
{"formula": "Y4RuPt", "space_group": "C2/c", "property": "electric field gradients and quadrupole couplings", "method": {"name": "r²SCAN", "program": "dft", "known_error": "These runs use's own PAW data, which differ from the ground state's."}, "notes": ["The gradients are for atoms at rest. Vzz is the tensor's principal value of largest size. A coupling is the size of eQVzz/h, for the isotope's tabulated quadrupole moment Q (Stone, IAEA, INDC(NDS)-0833, 2021). A site's number counts its element's sites in the structure's order.", "Spin–orbit coupling is left out, which can move the gradients at and beside Pt. In our tests it moved some heavy elements' by next to nothing, and Bi's in Bi₂Se₃ by over half.", "We haven't compared a gradient at Pt with measurement, so the known error doesn't cover it."], "caution": "Some of these results are doubtful; see the notes after them.", "values": {"sites": {"Y1": {"Vzz_1e21_V_per_m2": 3.55, "asymmetry": 0.84}, "Y2": {"Vzz_1e21_V_per_m2": -6.2, "asymmetry": 0.92}, "Ru": {"Vzz_1e21_V_per_m2": -13.3, "asymmetry": 0.39, "isotope": "101Ru", "quadrupole_coupling_size_MHz": 148, "highest_NQR_line_MHz": 43.3}, "Pt": {"Vzz_1e21_V_per_m2": 13.8, "asymmetry": 0.39, "Vzz_axis": "at 28° to its shortest bond (to Y)"}}}, "structure": {"cell": {"a": 9.01, "b": 13.028, "c": 6.386, "beta": 124.93}, "sites": [["Y", "8f", 0.1281, 0.1769, 0.1], ["Y", "8f", 0.2014, 0.4374, 0.2744], ["Ru", "4e", 0, 0.998, 0.25], ["Pt", "4e", 0, 0.6352, 0.25]], "relaxed_in": "r²SCAN", "starting_structure": "a calculated one from the Alexandria database"}, "ground_state": {"method": "r²SCAN", "program": "dft", "energy_above_hull_meV_per_atom": 21, "magnetic_order": "none"}, "notes_on_the_results": {"notes": ["By Löwdin's projections in the DFT code, Pt's d orbitals hold 9.02 electrons, and dxy + dx²−y² − (dxz + dyz)/2 − dz² is +0.02, with z along the axis of Vzz. These counts move charge from anions to cations, so they compare only between sites with like neighbours, and to about 0.03 electron. A positive imbalance makes Vzz more positive, but uneven p orbitals, which aren't counted, often outweigh it.", "The gradient at Pt is what is left of large parts that cancel.", "At Y1, Y2 and Ru, a coarser mesh of k-points may change the gradient by up to a quarter, or by 0.04 × 10²¹ V/m² where it is small.", "Where the asymmetry is near 1, Vzz's sign and axis say little."]}, "run_times": {"this_property": ["r²SCAN single point with electric field gradients (12 atoms, 640 k-points): 3.7 min on 4 vCPUs (Intel Xeon).", "r²SCAN single point with electric field gradients on a coarser k-mesh as a check (12 atoms, 320 k-points): 54 s on 4 vCPUs (Intel Xeon).", "r²SCAN single point (12 atoms, 320 k-points): 22 s on 16 vCPUs (AMD EPYC).", "Together these used 24 vCPU-minutes."]}}